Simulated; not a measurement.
{"formula": "RhO(OH)", "space_group": "Pmn2_1", "property": "phonon spectrum", "method": {"name": "harmonic phonons by finite displacements in r²SCAN", "program": "The DFT code for the forces and phonopy 4.13 for the interpolation, with our own scripts for the force constants and sums", "known_error": "In our tests of r²SCAN on insulators without moments, the highest optical frequency at Γ, without any longitudinal shift, was typically 1.3% from the measured one (91 crystals) and the entropy at 298 K 1.2% (62), with nine in ten within about 6 and 4%, but one soft polar mode was 30% too low."}, "notes": ["The force constants are from frozen waves at 9 distinct wavevectors, on a superlattice that is at least 10 Å across.", "The LO–TO splitting is from Born charges and ε∞ found by perturbation theory with r²SCAN.", "The optical frequencies at Γ are without the shift of the longitudinal modes.", "The sums over the modes are given whether or not the crystal survives to each temperature, and leave out anharmonicity and thermal expansion.", "An instability between the calculated wavevectors could be missed, as could a weak one to a uniform strain.", "The Debye temperature is that of a Debye spectrum with the same mean frequency, and can lie far from the usual one, which rests on the sound waves.", "The dispersion's lines are in the reciprocal axes of the conventional cell, and run from Γ up to the wave that doubles the primitive cell. A point with * is interpolated, which is least sure for the lowest branches, and can make a real mode imaginary. At ζ = 0 the longitudinal modes have their shift for that direction.", "Wavevectors q are in the reciprocal axes of the conventional cell.", "The remaining notes are on the crystal's structure and ground state.", "In our tests on compounds of Rh, Ir, Pd, Pt or Au with oxygen or a halogen, the gap in r²SCAN was typically 30 to 50% narrower than HSE06's, which may itself be too wide."], "values": {"has_imaginary_modes": false, "highest_frequency_cm-1": 2164, "optical_frequencies_at_gamma_cm-1": [204, 220, 234, 436, 456, 458, 498, 501, 509, 563, 563, 584, 616, 631, 635, 1289, 1307, 1396, 1419, 1981, 2000], "highest_longitudinal_frequency_at_gamma_cm-1": 2164, "frequencies_at_zone_boundary_cm-1": {"q = (0, 1/2, 0)": [122, 135, 141, 148, 182, 230, 402, 432, 491, 503, 508, 522, 551, 574, 590, 602, 631, 635, 1293, 1303, 1401, 1406, 2006, 2018], "q = (0, 0, 1/2)": [135, 135, 167, 167, 209, 209, 372, 372, 511, 511, 548, 548, 571, 571, 578, 578, 652, 652, 1287, 1287, 1408, 1408, 2091, 2091], "q = (0, 1/2, 1/2)": [144, 144, 152, 152, 261, 261, 317, 317, 494, 494, 561, 561, 602, 602, 603, 603, 639, 639, 1286, 1286, 1401, 1401, 2164, 2164], "q = (1/2, 0, 1/2)": [199, 199, 215, 215, 285, 285, 436, 436, 478, 478, 517, 517, 547, 547, 566, 566, 614, 614, 1329, 1329, 1404, 1404, 1993, 1993], "q = (1/2, 0, 0)": [200, 200, 223, 223, 314, 314, 358, 358, 490, 490, 526, 526, 552, 552, 569, 569, 631, 631, 1318, 1318, 1402, 1402, 2020, 2020], "q = (1/2, 1/2, 1/2)": [206, 206, 228, 228, 286, 286, 403, 403, 463, 463, 506, 506, 561, 561, 576, 576, 621, 621, 1331, 1331, 1398, 1398, 2003, 2003], "q = (1/2, 1/2, 0)": [224, 224, 232, 232, 306, 306, 325, 325, 513, 513, 542, 542, 566, 566, 577, 577, 616, 616, 1314, 1314, 1399, 1399, 2056, 2056]}, "dispersion_cm-1": {"(ζ, 0, 0)": {"ζ = 0": [0, 0, 0, 204, 220, 234, 436, 456, 458, 498, 503, 509, 563, 563, 584, 631, 635, 645, 1289, 1308, 1396, 1419, 1981, 2000], "ζ = 1/8*": [48, 59, 101, 221, 224, 237, 426, 440, 457, 492, 511, 520, 558, 561, 584, 627, 634, 642, 1293, 1311, 1395, 1417, 1986, 1995], "ζ = 1/4*": [100, 122, 193, 232, 243, 264, 391, 410, 480, 488, 512, 531, 550, 555, 578, 617, 632, 634, 1302, 1316, 1396, 1413, 1992, 2001], "ζ = 3/8*": [152, 180, 233, 238, 272, 306, 362, 377, 488, 495, 517, 537, 544, 546, 571, 593, 631, 631, 1311, 1320, 1398, 1407, 2004, 2018], "ζ = 1/2": [200, 200, 223, 223, 314, 314, 358, 358, 490, 490, 526, 526, 552, 552, 569, 569, 631, 631, 1318, 1318, 1402, 1402, 2020, 2020]}, "(0, ζ, 0)": {"ζ = 0": [0, 0, 0, 204, 225, 234, 436, 456, 458, 498, 501, 510, 563, 563, 609, 616, 631, 648, 1289, 1307, 1396, 1420, 2000, 2021], "ζ = 1/8*": [28, 38, 59, 200, 216, 240, 426, 447, 475, 498, 502, 507, 561, 566, 609, 611, 631, 646, 1290, 1307, 1396, 1418, 2001, 2020], "ζ = 1/4*": [59, 75, 113, 186, 200, 243, 412, 439, 490, 499, 503, 507, 558, 574, 599, 607, 631, 643, 1291, 1305, 1397, 1414, 2003, 2019], "ζ = 3/8*": [93, 111, 158, 161, 177, 238, 404, 434, 493, 502, 505, 516, 553, 583, 584, 605, 631, 638, 1292, 1303, 1399, 1409, 2005, 2018], "ζ = 1/2": [122, 135, 141, 148, 182, 230, 402, 432, 491, 503, 508, 522, 551, 574, 590, 602, 631, 635, 1293, 1303, 1401, 1406, 2006, 2018]}, "(0, 0, ζ)": {"ζ = 0": [0, 0, 0, 204, 220, 238, 446, 456, 490, 498, 501, 509, 563, 575, 584, 616, 635, 657, 1289, 1307, 1403, 1419, 1981, 2164], "ζ = 1/8*": [32, 43, 60, 200, 222, 237, 422, 444, 500, 501, 509, 518, 562, 575, 585, 612, 636, 657, 1288, 1305, 1403, 1418, 1991, 2160], "ζ = 1/4*": [66, 86, 116, 187, 227, 229, 390, 417, 504, 504, 531, 532, 560, 574, 586, 601, 640, 657, 1286, 1299, 1404, 1416, 2017, 2147], "ζ = 3/8*": [101, 128, 165, 165, 208, 225, 372, 390, 507, 510, 543, 544, 561, 575, 583, 586, 646, 656, 1286, 1292, 1406, 1412, 2054, 2124], "ζ = 1/2": [135, 135, 167, 167, 209, 209, 372, 372, 511, 511, 548, 548, 571, 571, 578, 578, 652, 652, 1287, 1287, 1408, 1408, 2091, 2091]}}, "density_of_states": {"bin_width_cm-1": 200, "percent_of_modes": [11, 20, 33, 11, 0, 0, 11, 6, 0, 1, 8]}, "mean_frequency_cm-1": 712, "mean_frequency_by_element_cm-1": {"Rh": 255, "O": 539, "H": 1514}, "debye_temperature_of_the_mean_frequency_K": 1366, "widest_gap_cm-1": 629, "branch_groups": [{"branches": 18, "range_cm-1": [0, 657], "kinetic_energy_percent": {"O": 65, "Rh": 33}}, {"branches": 2, "range_cm-1": [1286, 1331], "kinetic_energy_percent": {"H": 96}}, {"branches": 2, "range_cm-1": [1395, 1420], "kinetic_energy_percent": {"H": 97}}, {"branches": 2, "range_cm-1": [1981, 2164], "kinetic_energy_percent": {"H": 90}}], "zero_point_energy_meV_per_atom": 132.4, "vibrational_free_energy_meV_per_atom": {"50 K": 132, "100 K": 132, "200 K": 128, "298 K": 119, "600 K": 66, "1000 K": -50}, "vibrational_entropy_J_per_K_mol_atoms": {"50 K": 0.3, "100 K": 1.8, "200 K": 6.3, "298 K": 10.9, "600 K": 22.4, "1000 K": 33.0}, "isochoric_heat_capacity_J_per_K_mol_atoms": {"50 K": 0.9, "100 K": 3.8, "200 K": 9.5, "298 K": 13.4, "600 K": 19.2, "1000 K": 22.2}, "isochoric_specific_heat_at_298_K_J_per_g_K": 0.395, "mean_on_site_force_constant_N_per_m": {"Rh": 508, "O": 329, "H": 146}, "rms_displacement_along_one_axis_at_298_K_Å": {"Rh": 0.049, "O": 0.063, "H": 0.12}, "rms_displacement_along_one_axis_at_0_K_Å": {"Rh": 0.028, "O": 0.048, "H": 0.112}, "rms_displacement_by_axis_at_298_K_Å": {"Rh": {"a": 0.048, "b": 0.049, "c": 0.05}, "O": {"a": 0.063, "b": 0.063, "c": 0.063}, "H": {"a": 0.124, "b": 0.115, "c": 0.119}}}, "structure": {"cell": {"a": 3.095, "b": 4.938, "c": 4.323}, "sites": [["Rh", "2a", 0, 0.2416, 0], ["O", "2a", 0, 0.6102, 0.2333], ["O", "2a", 0, 0.8894, 0.7632], ["H", "2a", 0, 0.7312, 0.0327]], "relaxed_in": "r²SCAN", "starting_structure": "a calculated one from the Alexandria database"}, "ground_state": {"method": "r²SCAN", "program": "dft", "energy_above_hull_meV_per_atom": 0, "magnetic_order": "none"}, "notes_on_the_results": {"notes": ["The zone's boundary is listed only where a wave doubles the cell. The softest mode there has 78% of its kinetic energy on Rh and 21% on O, and moves the atoms mostly along a. O moves furthest."]}, "run_times": {"this_property": ["r²SCAN single point, 17 runs (8 atoms, 432 k-points): 20 to 32 s each on 4 vCPUs (Intel Xeon), summing to 7.6 min.", "r²SCAN single point, 72 runs: from 6 s (16 atoms, 216 k-points) to 50 s (32 atoms, 108 k-points) on 16 vCPUs, summing to 26 min.", "r²SCAN DFPT permittivity and Born charges with their ground state (8 atoms, 210 k-points, further k-points of its own for the field's response): 7 s on 16 vCPUs (Intel Xeon).", "phonopy, phonon spectrum and thermal properties from given force constants (8 atoms): 2 s on 4 vCPUs (AMD EPYC).", "phonopy, phonon density of states from given force constants (8 atoms): 2 s on 4 vCPUs (AMD EPYC).", "phonopy, phonon dispersion from given force constants (8 atoms): 1 s on 4 vCPUs (AMD EPYC).", "Together these used 7.3 vCPU-hours."]}}